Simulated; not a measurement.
{"formula": "Au2GeTe2", "space_group": "P2_1/c", "property": "Bader charges", "method": {"name": "r²SCAN+rVV10, with Bader's analysis of the density", "program": "our DFT code", "known_error": "In our tests on over 100 crystals, our DFT code's and VASP's mean charges of an element differed by 0.01 e in the median, and by about 0.3 e at most, in perchlorates, where our DFT code's match a calculation with all the electrons."}, "notes": ["Sites are numbered by element in the order of the structure's list, and are given only where an element's atoms differ by 0.05 e or more.", "A Bader charge is not an oxidation state: in a salt it's usually smaller, and in an alloy it also counts how the atoms share the space.", "Our own script averages the atoms' charges, and gives any maximum of the density on a bond between two like atoms of a non-metal or metalloid to those atoms.", "The values leave out spin–orbit coupling.", "The remaining notes are on the crystal's structure and ground state.", "Without spin–orbit coupling, a narrow gap in r²SCAN+rVV10 of a compound of Sb, Te, Hg or Tl can be too wide as well as too narrow."], "caution": "The crystal's structure or ground state is in some doubt; see the notes after the results.", "values": {"mean_charges_e": {"Au": -0.28, "Ge": 0.53, "Te": 0.01}, "charges_of_unlike_sites_e": {"Te1": 0.2, "Te2": -0.17}, "mean_basin_volumes_Å3": {"Au": 26.1, "Ge": 20.6, "Te": 35.3}}, "structure": {"cell": {"a": 9.604, "b": 7.667, "c": 7.869, "beta": 98.36}, "sites": [["Au", "4e", -0.0275, 0.0919, 0.1615], ["Au", "4e", 0.2734, 0.0594, 0.4774], ["Ge", "4e", 0.2162, 0.7533, 0.06], ["Te", "4e", 0.1732, 0.178, 0.7506], ["Te", "4e", 0.4116, 0.7998, 0.3423]], "relaxed_in": "r²SCAN+rVV10", "starting_structure": "a calculated one from the Alexandria database"}, "ground_state": {"method": "r²SCAN+rVV10", "program": "our DFT code", "energy_above_hull_meV_per_atom": 109, "magnetic_order": "none"}, "notes_on_the_results": {"notes": ["The remaining notes are on the crystal's structure and ground state.", "The crystal's relaxation moved far from the starting structure.", "The ground state's band edges weren't searched for again with spin–orbit coupling, so its gap with that may be too wide."]}, "run_times": {"this_property": ["Our DFT code, r²SCAN+rVV10 single point with Bader charges (20 atoms, 72 k-points): 48 s on 16 vCPUs (Intel Xeon)."]}}